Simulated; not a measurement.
{"formula": "AlAm2TaO6", "space_group": "I4/m", "property": "altermagnetism and spin splitting", "method": {"name": "r²SCAN", "program": "dft", "known_error": "Its classing of a given order agreed with a second analysis for all 137 antiferromagnets in our tests, so it is as sure as the calculated order and structure."}, "notes": ["The values leave out spin–orbit coupling.", "The remaining notes are on the crystal's structure and ground state.", "Nearly all the compounds of Am from which the hull is built are copies of like elements' compounds, so a missing competing phase is likelier than usual.", "A partly filled 5f shell has several states in r²SCAN, and a calculation can end in one that is up to 0.1 eV per atom above the lowest, with another gap and another ranking of the magnetic orders. In our tests against measurement, r²SCAN bound trivalent americium too weakly, by about 0.8 eV for each Am atom, and tetravalent by 0.4. So it can make americium divalent where it really isn't.", "The moments on americium are the spins alone, without the orbital moment. In trivalent americium, the usual kind, the orbital moment cancels the spin, so americium may really have no moment.", "r²SCAN puts the filled 5f levels of americium too high and the empty ones too low, so the real gap may be much wider than r²SCAN's, as it was by 1.5 to 2 eV in our tests of three dioxides.", "The ground state's two gaps alone don't show whether spin–orbit coupling has inverted the bands.", "With spin–orbit coupling a gap in r²SCAN is usually too narrow, unless the bands are inverted, so it needn't be nearer the real one than the gap without.", "r²SCAN can choose the wrong magnetic order, or give one to a crystal that really has none."], "values": {"is_altermagnet": false, "largest_spin_moment_within_a_sphere_μB": 6.24}, "structure": {"cell": {"a": 5.493, "c": 7.842}, "sites": [["Al", "2a", 0, 0, 0], ["Am", "4d", 0, 0.5, 0.25], ["Ta", "2b", 0, 0, 0.5], ["O", "4e", 0, 0, 0.2443], ["O", "8h", 0.2116, 0.2763, 0]], "relaxed_in": "r²SCAN", "starting_structure": "a guess, made by putting other elements into another crystal's structure, with its cell estimated from like compounds, by learned potentials and a fit to DFT's volumes"}, "ground_state": {"method": "r²SCAN", "program": "dft", "energy_above_hull_meV_per_atom": 0, "magnetic_order": "antiferromagnetic"}, "notes_on_the_results": {"notes": ["In the calculated order, spins are opposed in all of the Am–Am pairs at 3.88 Å and in all at 3.92 Å. The real crystal's pattern can be another.", "It isn't an altermagnet, since an inversion takes one spin's atoms to the other's, which makes the two spins' bands the same at every k-point. None of the orders that were searched is one."]}}